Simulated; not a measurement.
{"formula": "Ca2Mg(AsO4)2·2H2O", "space_group": "P2_1/c", "property": "electric field gradients and quadrupole couplings", "method": {"name": "r²SCAN", "program": "dft", "known_error": "In our tests on 74 crystals, 83 quadrupole couplings of various elements lay typically 10% from the measured ones, and within 25% four times in five, though small ones can be far off."}, "notes": ["The gradients are for atoms at rest. Vzz is the tensor's principal value of largest size. A coupling is the size of eQVzz/h, for the isotope's tabulated quadrupole moment Q (Stone, IAEA, INDC(NDS)-0833, 2021). A site's number counts its element's sites in the structure's order.", "Our tests had no ²H. Where water or a CH₃, NH₃ or NH₄ group turns, a measured coupling is an average, and can be far smaller.", "The remaining notes are on the crystal's structure and ground state.", "The gap in r²SCAN is typically 20 to 30% too narrow, by our tests."], "values": {"sites": {"Ca": {"Vzz_1e21_V_per_m2": 2.29, "asymmetry": 0.56, "isotope": "43Ca", "quadrupole_coupling_size_MHz": 2.26, "highest_NQR_line_MHz": 0.469}, "Mg": {"Vzz_1e21_V_per_m2": 1.31, "asymmetry": 0.17, "isotope": "25Mg", "quadrupole_coupling_size_MHz": 6.29, "highest_NQR_line_MHz": 1.88}, "H1": {"Vzz_1e21_V_per_m2": 2.36, "asymmetry": 0.15, "isotope": "2H", "quadrupole_coupling_size_MHz": 0.163, "highest_NQR_line_MHz": 0.129}, "H2": {"Vzz_1e21_V_per_m2": 3.22, "asymmetry": 0.14, "isotope": "2H", "quadrupole_coupling_size_MHz": 0.222, "highest_NQR_line_MHz": 0.174}, "As": {"Vzz_1e21_V_per_m2": -3.36, "asymmetry": 0.64, "Vzz_axis": "at 14° to its shortest bond (to O)", "isotope": "75As", "quadrupole_coupling_size_MHz": 25.3, "highest_NQR_line_MHz": 13.5}, "O1": {"Vzz_1e21_V_per_m2": 13.1, "asymmetry": 0.3, "isotope": "17O", "quadrupole_coupling_size_MHz": 8.12, "highest_NQR_line_MHz": 2.4}, "O2": {"Vzz_1e21_V_per_m2": -11.3, "asymmetry": 0.77, "isotope": "17O", "quadrupole_coupling_size_MHz": 6.99, "highest_NQR_line_MHz": 1.92}, "O3": {"Vzz_1e21_V_per_m2": 11.8, "asymmetry": 0.09, "isotope": "17O", "quadrupole_coupling_size_MHz": 7.31, "highest_NQR_line_MHz": 2.19}, "O4": {"Vzz_1e21_V_per_m2": 12.1, "asymmetry": 0.03, "isotope": "17O", "quadrupole_coupling_size_MHz": 7.51, "highest_NQR_line_MHz": 2.25}, "O5": {"Vzz_1e21_V_per_m2": 12.3, "asymmetry": 0.16, "isotope": "17O", "quadrupole_coupling_size_MHz": 7.6, "highest_NQR_line_MHz": 2.27}}}, "structure": {"cell": {"a": 5.795, "b": 12.909, "c": 5.625, "beta": 107.7}, "sites": [["Ca", "4e", 0.4364, 0.1211, 0.7641], ["Mg", "2a", 0, 0, 0], ["H", "4e", 0.1008, 0.2071, 0.9989], ["H", "4e", 0.3007, 0.1497, 0.2005], ["As", "4e", 0.2173, 0.6209, 0.0691], ["O", "4e", 0.0559, 0.1757, 0.503], ["O", "4e", 0.1845, 0.1376, 0.0339], ["O", "4e", 0.2367, 0.5365, 0.8435], ["O", "4e", 0.2784, 0.5539, 0.3424], ["O", "4e", 0.4446, 0.7053, 0.0788]], "relaxed_in": "r²SCAN", "starting_structure": "a calculated one from the Materials Project"}, "ground_state": {"method": "r²SCAN", "program": "dft", "energy_above_hull_meV_per_atom": 0, "magnetic_order": "none"}, "notes_on_the_results": {"notes": ["By Löwdin's projections, As's p orbital along the axis of Vzz holds 0.67 electrons, and the two across it 0.68 each on average. These counts move charge from anions to cations, so they compare only between sites with like neighbours, and to about 0.03 electron. In our tests an imbalance of under 0.2 electron followed the gradient poorly."]}, "run_times": {"this_property": ["r²SCAN single point with electric field gradients (38 atoms, 96 k-points): 18 s on 16 vCPUs (Intel Xeon).", "r²SCAN single point (38 atoms, 96 k-points): 41 s on 16 vCPUs (Intel Xeon).", "Together these used 16 vCPU-minutes."]}}